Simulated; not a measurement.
{"series": "A free film of monoclinic (P2₁/c) HfO2 with (-101) faces, 8 layers of cations thick, at its crystal's own lattice, bare", "what_changes": "the cell, in which a larger one allows more reconstructions", "about": "These values are gathered from the members' own records, and the series may have further members that aren't given here. A pair of members is compared in the methods that have both. The methods disagree on it if two put it in opposite orders, each by more than any stated margin, and it's otherwise too close to tell if one is within that margin. Signs are counted likewise. A percentage is null where the mean size is within the margin. Agreement between methods doesn't show that they're right.", "quantities": [{"quantity": "the mean surface energy of its two faces, in J/m²", "methods_and_checks": ["Single points, in VASP unless another code is named, on r²SCAN+rVV10 structures that the learned potential PET-MAD searched, at 0 K with static nuclei. One-shot HSE06 is HSE06's energy and levels on r²SCAN+rVV10's orbitals, without self-consistency. r²SCAN+rVV10's bare surface energies, as means over Wulff shapes, against 17 measured on oxides, nearly all by calorimetry on powders: 28% off on average (our mark is 25%), and 7 are too large in size; the changes between them are 79% off (mark 50%), and 37 of 49 go the right way. This missed our marks. The measurements disagree too: monoclinic ZrO2 has 3.45 J/m² by its heat of solution (Radha et al., 2009), and 1.93 by that of adsorbing water (Drazin and Castro, 2015). r²SCAN+rVV10's shifts of the outer atoms, against 18 from diffraction on TiO2, Al2O3, MgO and ZnO: 64% off on average (our mark is 40%), and 12 are too large in size; 16 of 18 have the right sign. This missed our marks. A search with twice the effort, from another seed, found a lower form, by over 0.02 J/m², in 0 of 40 bare films that keep their phase. The largest gain was 0.00 J/m², or 0% of their mean surface energy. The records give the forms so found, but a film with no such start may have missed as much."], "members": [{"member": "1×1", "r²SCAN+rVV10": 1.85, "r²SCAN": 1.616, "PBEsol": 1.496, "LDA": 1.713, "one-shot HSE06": 1.473, "HSE06": 1.467}, {"member": "1×2", "r²SCAN+rVV10": 1.851, "r²SCAN": 1.618, "PBEsol": 1.497, "LDA": 1.711, "one-shot HSE06": 1.473}, {"member": "2×1", "note": "It was cut through a plane of cations, which left at least one face grooved or stepped, with its outer plane only partly filled. Its layers here are equal groups of cations in order of their heights as cut, and one may span two planes.", "r²SCAN+rVV10": 1.817, "r²SCAN": 1.557, "PBEsol": 1.445, "LDA": 1.683, "one-shot HSE06": 1.403}], "agreement": {"margin": 0.02, "all methods": {"on_each_member's_sign": {"agree": 3, "disagree": 0}, "on_each_pair's_order": {"agree": 2, "disagree": 0, "too_close_to_tell": 1}}, "r²SCAN against r²SCAN+rVV10": {"on_each_member's_sign": {"agree": 3, "disagree": 0}, "on_each_pair's_order": {"agree": 2, "disagree": 0, "too_close_to_tell": 1}, "mean_difference": -0.242, "mean_absolute_difference_as_percent_of_the_mean_size": 13.2, "mean_absolute_difference_in_changes_between_members_as_percent_of_their_mean_size": 79.4}, "PBEsol against r²SCAN+rVV10": {"on_each_member's_sign": {"agree": 3, "disagree": 0}, "on_each_pair's_order": {"agree": 2, "disagree": 0, "too_close_to_tell": 1}, "mean_difference": -0.36, "mean_absolute_difference_as_percent_of_the_mean_size": 19.6, "mean_absolute_difference_in_changes_between_members_as_percent_of_their_mean_size": 52.9}, "LDA against r²SCAN+rVV10": {"on_each_member's_sign": {"agree": 3, "disagree": 0}, "on_each_pair's_order": {"agree": 2, "disagree": 0, "too_close_to_tell": 1}, "mean_difference": -0.137, "mean_absolute_difference_as_percent_of_the_mean_size": 7.4, "mean_absolute_difference_in_changes_between_members_as_percent_of_their_mean_size": 17.6}, "one-shot HSE06 against r²SCAN+rVV10": {"on_each_member's_sign": {"agree": 3, "disagree": 0}, "on_each_pair's_order": {"agree": 2, "disagree": 0, "too_close_to_tell": 1}, "mean_difference": -0.39, "mean_absolute_difference_as_percent_of_the_mean_size": 21.2, "mean_absolute_difference_in_changes_between_members_as_percent_of_their_mean_size": 108.8}}}, {"quantity": "the film's energy over the compound's usual crystal, in meV per cation", "methods_and_checks": ["Single points, in VASP unless another code is named, on r²SCAN+rVV10 structures that the learned potential PET-MAD searched, at 0 K with static nuclei. One-shot HSE06 is HSE06's energy and levels on r²SCAN+rVV10's orbitals, without self-consistency. r²SCAN+rVV10's bare surface energies, as means over Wulff shapes, against 17 measured on oxides, nearly all by calorimetry on powders: 28% off on average (our mark is 25%), and 7 are too large in size; the changes between them are 79% off (mark 50%), and 37 of 49 go the right way. This missed our marks. The measurements disagree too: monoclinic ZrO2 has 3.45 J/m² by its heat of solution (Radha et al., 2009), and 1.93 by that of adsorbing water (Drazin and Castro, 2015). r²SCAN+rVV10's shifts of the outer atoms, against 18 from diffraction on TiO2, Al2O3, MgO and ZnO: 64% off on average (our mark is 40%), and 12 are too large in size; 16 of 18 have the right sign. This missed our marks. A search with twice the effort, from another seed, found a lower form, by over 0.02 J/m², in 0 of 40 bare films that keep their phase. The largest gain was 0.00 J/m², or 0% of their mean surface energy. The records give the forms so found, but a film with no such start may have missed as much."], "members": [{"member": "1×1", "r²SCAN+rVV10": 500.7, "r²SCAN": 437.3, "PBEsol": 404.7, "LDA": 463.7, "one-shot HSE06": 398.5, "HSE06": 397.1}, {"member": "1×2", "r²SCAN+rVV10": 500.8, "r²SCAN": 437.8, "PBEsol": 405.1, "LDA": 463.2, "one-shot HSE06": 398.7}, {"member": "2×1", "note": "It was cut through a plane of cations, which left at least one face grooved or stepped, with its outer plane only partly filled. Its layers here are equal groups of cations in order of their heights as cut, and one may span two planes.", "r²SCAN+rVV10": 491.7, "r²SCAN": 421.4, "PBEsol": 391.0, "LDA": 455.4, "one-shot HSE06": 379.7}], "agreement": {"margin": 3.0, "all methods": {"on_each_member's_sign": {"agree": 3, "disagree": 0}, "on_each_pair's_order": {"agree": 2, "disagree": 0, "too_close_to_tell": 1}}, "r²SCAN against r²SCAN+rVV10": {"on_each_member's_sign": {"agree": 3, "disagree": 0}, "on_each_pair's_order": {"agree": 2, "disagree": 0, "too_close_to_tell": 1}, "mean_difference": -65.6, "mean_absolute_difference_as_percent_of_the_mean_size": 13.2, "mean_absolute_difference_in_changes_between_members_as_percent_of_their_mean_size": 80.2}, "PBEsol against r²SCAN+rVV10": {"on_each_member's_sign": {"agree": 3, "disagree": 0}, "on_each_pair's_order": {"agree": 2, "disagree": 0, "too_close_to_tell": 1}, "mean_difference": -97.5, "mean_absolute_difference_as_percent_of_the_mean_size": 19.6, "mean_absolute_difference_in_changes_between_members_as_percent_of_their_mean_size": 54.9}, "LDA against r²SCAN+rVV10": {"on_each_member's_sign": {"agree": 3, "disagree": 0}, "on_each_pair's_order": {"agree": 2, "disagree": 0, "too_close_to_tell": 1}, "mean_difference": -37.0, "mean_absolute_difference_as_percent_of_the_mean_size": 7.4, "mean_absolute_difference_in_changes_between_members_as_percent_of_their_mean_size": 14.3}, "one-shot HSE06 against r²SCAN+rVV10": {"on_each_member's_sign": {"agree": 3, "disagree": 0}, "on_each_pair's_order": {"agree": 2, "disagree": 0, "too_close_to_tell": 1}, "mean_difference": -105.0, "mean_absolute_difference_as_percent_of_the_mean_size": 21.2, "mean_absolute_difference_in_changes_between_members_as_percent_of_their_mean_size": 108.8}}}, {"quantity": "the film's gap, in eV", "methods_and_checks": ["Single points, in VASP unless another code is named, on r²SCAN+rVV10 structures that the learned potential PET-MAD searched, at 0 K with static nuclei. One-shot HSE06 is HSE06's energy and levels on r²SCAN+rVV10's orbitals, without self-consistency. The crystals' ionisation energies in HSE06, one-shot or self-consistent, against 9 from photoemission on oxides and GaN: 7% off on average (our mark is 10%), and 3 are too large in size; the changes between them are 71% off (mark 50%), and 24 of 27 go the right way. This missed our marks. A search with twice the effort, from another seed, found a lower form, by over 0.02 J/m², in 0 of 40 bare films that keep their phase. The largest gain was 0.00 J/m², or 0% of their mean surface energy. The records give the forms so found, but a film with no such start may have missed as much. One-shot gaps are wider than self-consistent ones by 10% in TiO2, 32% in CeO2, and within 5% of them in our other compounds that had both."], "members": [{"member": "1×1", "r²SCAN+rVV10": 4.52, "one-shot HSE06": 5.73, "HSE06": 5.61}, {"member": "1×2", "r²SCAN+rVV10": 4.55, "one-shot HSE06": 5.76}, {"member": "2×1", "note": "It was cut through a plane of cations, which left at least one face grooved or stepped, with its outer plane only partly filled. Its layers here are equal groups of cations in order of their heights as cut, and one may span two planes.", "r²SCAN+rVV10": 4.51, "one-shot HSE06": 5.73}], "agreement": {"margin": 0.05, "all methods": {"on_each_member's_sign": {"agree": 3, "disagree": 0}, "on_each_pair's_order": {"agree": 0, "disagree": 0, "too_close_to_tell": 3}}, "one-shot HSE06 against r²SCAN+rVV10": {"on_each_member's_sign": {"agree": 3, "disagree": 0}, "on_each_pair's_order": {"agree": 0, "disagree": 0, "too_close_to_tell": 3}, "mean_difference": 1.21, "mean_absolute_difference_as_percent_of_the_mean_size": 26.8, "mean_absolute_difference_in_changes_between_members_as_percent_of_their_mean_size": null}}}, {"quantity": "the crystal's ionisation energy through the film's faces, as their mean, in eV", "methods_and_checks": ["Single points, in VASP unless another code is named, on r²SCAN+rVV10 structures that the learned potential PET-MAD searched, at 0 K with static nuclei. One-shot HSE06 is HSE06's energy and levels on r²SCAN+rVV10's orbitals, without self-consistency. The crystals' ionisation energies in HSE06, one-shot or self-consistent, against 9 from photoemission on oxides and GaN: 7% off on average (our mark is 10%), and 3 are too large in size; the changes between them are 71% off (mark 50%), and 24 of 27 go the right way. This missed our marks. A search with twice the effort, from another seed, found a lower form, by over 0.02 J/m², in 0 of 40 bare films that keep their phase. The largest gain was 0.00 J/m², or 0% of their mean surface energy. The records give the forms so found, but a film with no such start may have missed as much. One-shot gaps are wider than self-consistent ones by 10% in TiO2, 32% in CeO2, and within 5% of them in our other compounds that had both."], "members": [{"member": "1×1", "r²SCAN+rVV10": 7.04, "one-shot HSE06": 7.78, "HSE06": 7.74}, {"member": "1×2", "r²SCAN+rVV10": 7.04, "one-shot HSE06": 7.77}, {"member": "2×1", "note": "It was cut through a plane of cations, which left at least one face grooved or stepped, with its outer plane only partly filled. Its layers here are equal groups of cations in order of their heights as cut, and one may span two planes.", "r²SCAN+rVV10": 7.03, "one-shot HSE06": 7.76}], "agreement": {"margin": 0.05, "all methods": {"on_each_member's_sign": {"agree": 3, "disagree": 0}, "on_each_pair's_order": {"agree": 0, "disagree": 0, "too_close_to_tell": 3}}, "one-shot HSE06 against r²SCAN+rVV10": {"on_each_member's_sign": {"agree": 3, "disagree": 0}, "on_each_pair's_order": {"agree": 0, "disagree": 0, "too_close_to_tell": 3}, "mean_difference": 0.733, "mean_absolute_difference_as_percent_of_the_mean_size": 10.4, "mean_absolute_difference_in_changes_between_members_as_percent_of_their_mean_size": null}}}, {"quantity": "the mean surface stress, in N/m", "methods_and_checks": ["Single points, in VASP unless another code is named, on r²SCAN+rVV10 structures that the learned potential PET-MAD searched, at 0 K with static nuclei. One-shot HSE06 is HSE06's energy and levels on r²SCAN+rVV10's orbitals, without self-consistency. It hasn't been checked against measurements. A search with twice the effort, from another seed, found a lower form, by over 0.02 J/m², in 0 of 40 bare films that keep their phase. The largest gain was 0.00 J/m², or 0% of their mean surface energy. The records give the forms so found, but a film with no such start may have missed as much."], "members": [{"member": "1×1", "r²SCAN+rVV10": 1.65}, {"member": "1×2", "r²SCAN+rVV10": 1.51}, {"member": "2×1", "note": "It was cut through a plane of cations, which left at least one face grooved or stepped, with its outer plane only partly filled. Its layers here are equal groups of cations in order of their heights as cut, and one may span two planes.", "r²SCAN+rVV10": 2.26}]}]}